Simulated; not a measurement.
{"guest": "Mg", "face": "Ru(10-10)", "about": "Mg in place of Ru, from the face inwards. That bears on whether it gathers at the face of a growing film of Ru, or is buried in it.", "method": "Plane-wave PAW DFT in VASP 6.6.1, with its usual datasets at 450 eV. rev-vdW-DF2 made the structures, from the proposals of the learned potential PET-MAD. RPBE, BEEF-vdW and r²SCAN+rVV10 are single points on those, with all lengths scaled to each one's own lattice. The face is an ideal one, in a small cell with no other defect, and energies are electronic unless they say otherwise. The slab is Ru60, 10.0 Å thick with its lowest 18 atoms held, in a cell of 0.69 nm² by 23.7 Å. Its k-mesh is 3×3 for structures and 4×4 shifted for energies, which are extrapolated from a Gaussian smearing of 0.2 eV, and have a dipole correction. The slab's runs have no spin, and each state was tested for a magnet from one start in rev-vdW-DF2. Against rev-vdW-DF2's, lengths are +0.9% in RPBE, +0.8% in BEEF-vdW, -0.3% in r²SCAN+rVV10. The guest is counted from solid Mg, and the atom that it replaces from solid Ru.", "search": "One Ru atom was replaced in each of 4 of its planes. At each site, PET-MAD relaxed 32 starts up to 1.5 Å off the site, and DFT the lowest one or two that stayed within 2.4 Å of it and left the other atoms on theirs. Any structure in which whole planes of the film had slid was set aside, even if lower, since these values are for the unfaulted film. The guest may be lower between the atoms, on top of the face, or where a neighbour has filled the site, none of which is sought here, and nor is any barrier.", "known_errors": ["Our check against measurements, mostly quoted ones, had only lone atoms in pure metals, with no halogen and only two on a lattice site. It added the interstitials' zero-point energies. For the deepest H's energy against the enthalpy of solution in the bulk, in 14 cases (H), rev-vdW-DF2 was off by a mean 0.11 eV (24% of their mean size), and by 21% in the changes between them, which met our mark. The first figure is 42% in RPBE, 52% in BEEF-vdW and 23% in r²SCAN+rVV10. For the face's state against the deepest, beside the enthalpy of segregation, in 15 cases (C, S, Si and H), rev-vdW-DF2 was off by a mean 0.29 eV (23% of their mean size), and by 56% in the changes between them, which missed our mark. The first figure is 25% in RPBE, 25% in BEEF-vdW and 30% in r²SCAN+rVV10. Those on a lattice site were off by 0.70 eV (50%) and 0.75 eV (79%), against measurements that we had marked beforehand as weak.", "In random samples, the differences between a case's states and tops moved by a mean 0.01 eV (1% of their mean size) and at most 0.10 eV, in 174 cases, with two more k-points each way in rev-vdW-DF2. Lone atoms' formation energies then moved by a mean 0.01 eV (1% of their mean size) and at most 0.14 eV, in 171 cases. The Bader charges' grid wasn't tested.", "Our DFT code, a second code with its own datasets, differed on the energies between states and tops by a mean 0.02 eV (1% of their mean size) and at most 0.14 eV, in 122 cases, and in r²SCAN+rVV10 by a mean 0.02 eV (1% of their mean size) and at most 0.15 eV, in 122 cases. It didn't repeat the formation energies.", "On lattice sites, a larger slab moved those differences in rev-vdW-DF2 by a mean 0.11 eV (13% of their mean size) and at most 0.53 eV, in 18 cases, and the formation energies by a mean 0.09 eV (5% of their mean size) and at most 0.59 eV, in 20 cases.", "Between the atoms, a larger slab moved those differences in rev-vdW-DF2 by a mean 0.08 eV (4% of their mean size) and at most 0.37 eV, in 9 cases, and the formation energies by a mean 0.05 eV (4% of their mean size) and at most 0.20 eV, in 9 cases.", "With three times the starts, on the same potential, 1 of 119 states and 1 of 15 tops were new or over 0.05 eV lower."], "sites": [{"site_under_the_outermost_atoms_Å": 0.0, "the_guest_lies": "in the site", "formation_energy_eV": {"rev-vdW-DF2": -1.22, "RPBE": -0.96, "BEEF-vdW": -1.05, "r²SCAN+rVV10": -1.2, "range": "0.26 eV, 23% of their mean size", "signs": "agree"}, "energy_over_that_at_4.6_Å_eV": {"rev-vdW-DF2": -1.87, "RPBE": -1.57, "BEEF-vdW": -1.62, "r²SCAN+rVV10": -1.87, "range": "0.30 eV, 17% of their mean size", "signs": "agree"}, "in_rev-vdW-DF2": {"move_off_the_site_Å": 0.5, "height_over_the_clean_face's_outermost_atoms_Å": 0.5, "nearest_neighbours_Å": {"Ru": [2.79, 2.79, 2.8, 2.8, 2.83, 2.83, 3.06, 3.06]}, "bader_charge_e": 1.38, "largest_move_of_a_film_atom_Å": 0.07, "it_and_its_neighbours_Å": "Mg 0.00 0.00 0.50; Ru 1.33 2.14 -0.69; Ru 1.33 -2.14 -0.69; Ru -1.33 -2.14 -0.69; Ru -1.33 2.14 -0.69; Ru -2.78 0.00 -0.01; Ru 2.78 0.00 -0.01; Ru 1.34 0.00 -2.25; Ru -1.34 0.00 -2.25"}}, {"site_under_the_outermost_atoms_Å": 0.7, "the_guest_lies": "in the site", "formation_energy_eV": {"rev-vdW-DF2": -0.48, "RPBE": -0.39, "BEEF-vdW": -0.46, "r²SCAN+rVV10": -0.47, "range": "0.09 eV, 20% of their mean size", "signs": "agree"}, "energy_over_that_at_4.6_Å_eV": {"rev-vdW-DF2": -1.13, "RPBE": -1.0, "BEEF-vdW": -1.03, "r²SCAN+rVV10": -1.15, "range": "0.15 eV, 14% of their mean size", "signs": "agree"}, "in_rev-vdW-DF2": {"move_off_the_site_Å": 0.41, "height_over_the_clean_face's_outermost_atoms_Å": -0.27, "nearest_neighbours_Å": {"Ru": [2.66, 2.66, 2.66, 2.66, 2.76, 2.76, 2.87, 2.87, 3.05, 3.05]}, "bader_charge_e": 1.43, "largest_move_of_a_film_atom_Å": 0.12, "it_and_its_neighbours_Å": "Mg 0.00 0.00 -0.27; Ru 1.42 -2.23 0.00; Ru -1.42 2.23 0.00; Ru 1.42 2.23 0.00; Ru -1.42 -2.23 0.00; Ru 2.73 0.00 -0.69; Ru -2.73 0.00 -0.69; Ru 0.00 2.14 -2.20; Ru 0.00 -2.14 -2.20; Ru 1.35 0.00 -3.01; Ru -1.35 0.00 -3.01"}}, {"site_under_the_outermost_atoms_Å": 3.0, "the_guest_lies": "in the site", "formation_energy_eV": {"rev-vdW-DF2": 0.64, "RPBE": 0.59, "BEEF-vdW": 0.54, "r²SCAN+rVV10": 0.65, "range": "0.11 eV, 18% of their mean size", "signs": "agree"}, "energy_over_that_at_4.6_Å_eV": {"rev-vdW-DF2": -0.01, "RPBE": -0.01, "BEEF-vdW": -0.03, "r²SCAN+rVV10": -0.03, "range": "0.02 eV, of values near zero", "signs": "too near zero to tell"}, "in_rev-vdW-DF2": {"move_off_the_site_Å": 0.01, "height_over_the_clean_face's_outermost_atoms_Å": -3.02, "nearest_neighbours_Å": {"Ru": [2.68, 2.68, 2.69, 2.69, 2.7, 2.7, 2.74, 2.74, 2.74, 2.74, 2.75, 2.75]}, "bader_charge_e": 1.51, "largest_move_of_a_film_atom_Å": 0.06, "it_and_its_neighbours_Å": "Mg 0.00 0.00 -3.02; Ru -1.36 -2.17 -2.22; Ru 1.36 -2.17 -2.22; Ru -1.36 2.17 -2.22; Ru 1.36 2.17 -2.22; Ru 0.00 2.18 -4.61; Ru 0.00 -2.18 -4.61; Ru 1.37 0.00 -5.38; Ru -1.38 0.00 -5.38; Ru -1.35 0.00 -0.63; Ru 1.35 0.00 -0.63; Ru 2.75 0.00 -2.99; Ru -2.75 0.00 -2.99"}}, {"site_under_the_outermost_atoms_Å": 4.6, "the_guest_lies": "in the site", "formation_energy_eV": {"rev-vdW-DF2": 0.65, "RPBE": 0.61, "BEEF-vdW": 0.57, "r²SCAN+rVV10": 0.68, "range": "0.11 eV, 18% of their mean size", "signs": "agree"}, "in_rev-vdW-DF2": {"move_off_the_site_Å": 0.0, "height_over_the_clean_face's_outermost_atoms_Å": -4.59, "nearest_neighbours_Å": {"Ru": [2.69, 2.69, 2.69, 2.69, 2.71, 2.71, 2.75, 2.75, 2.75, 2.75, 2.75, 2.75]}, "bader_charge_e": 1.5, "largest_move_of_a_film_atom_Å": 0.05, "it_and_its_neighbours_Å": "Mg 0.00 0.00 -4.59; Ru -1.37 2.19 -5.37; Ru -1.37 -2.19 -5.37; Ru 1.37 -2.19 -5.37; Ru 1.37 2.19 -5.37; Ru 0.00 -2.18 -2.98; Ru 0.00 2.18 -2.98; Ru -1.36 0.00 -6.98; Ru 1.36 0.00 -6.98; Ru -2.75 0.00 -4.59; Ru 2.75 0.00 -4.59; Ru -1.37 0.00 -2.20; Ru 1.37 0.00 -2.20"}}], "run_times": ["rev-vdW-DF2 single points on a crystal at several volumes in VASP, 2 runs (2 atoms): 370 to 495 s each on 16 vCPUs (AMD EPYC).", "RPBE single points on a crystal at several volumes in VASP, 2 runs (2 atoms): 32 to 45 s each on 16 vCPUs (AMD EPYC).", "BEEF-vdW single points on a crystal at several volumes in VASP, 2 runs (2 atoms): 384 to 449 s each on 16 vCPUs (AMD EPYC).", "r²SCAN+rVV10 single points on a crystal at several volumes in VASP, 2 runs (2 atoms): 132 to 168 s each on 16 vCPUs (AMD EPYC).", "a search with the learned potential PET-MAD, 5 runs (60 atoms): 47 to 115 s each on 16 vCPUs (AMD EPYC, Intel Xeon).", "rev-vdW-DF2 relaxation of a slab in VASP, with the learned potential PET-MAD choosing the steps, 6 runs (60 atoms): 1,060 to 1,773 s each on 16 vCPUs (AMD EPYC, Intel Xeon).", "rev-vdW-DF2 single point on a slab in VASP, with Bader's charges by critic2, 5 runs (60 atoms): 799 to 1,452 s each on 16 vCPUs (AMD EPYC, Intel Xeon).", "RPBE, BEEF-vdW and r²SCAN+rVV10 single points on a slab in VASP, 5 runs (60 atoms): 2,669 to 5,324 s each on 16 vCPUs (AMD EPYC, Intel Xeon).", "rev-vdW-DF2 test for spin in VASP, 5 runs (60 atoms): 1,815 to 3,149 s each on 16 vCPUs (AMD EPYC, Intel Xeon)."]}